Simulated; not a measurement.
{"formula": "Ba2InGaSe5", "space_group": "Cmc2_1", "property": "Bader charges", "method": {"name": "r²SCAN+rVV10, with Bader's analysis of the density", "program": "our DFT code", "known_error": "In our tests on over 100 crystals, our DFT code's and VASP's mean charges of an element differed by 0.01 e in the median, and by about 0.3 e at most, in perchlorates, where our DFT code's match a calculation with all the electrons."}, "notes": ["Sites are numbered by element in the order of the structure's list, and are given only where an element's atoms differ by 0.05 e or more.", "A Bader charge is not an oxidation state: in a salt it's usually smaller, and in an alloy it also counts how the atoms share the space.", "Our own script averages the atoms' charges, and gives any maximum of the density on a bond between two like atoms of a non-metal or metalloid to those atoms.", "The remaining notes are on the crystal's structure and ground state.", "The gap in r²SCAN+rVV10 is typically 20 to 30% too narrow, by our tests."], "structure": {"cell": {"a": 4.103, "b": 19.415, "c": 12.878}, "sites": [["Ba", "4a", 0, 0.1162, 0], ["Ba", "4a", 0, 0.1232, 0.3791], ["In", "4a", 0, 0.2212, 0.6605], ["Ga", "4a", 0, 0.4377, 0.2424], ["Se", "4a", 0, 0.0463, 0.6372], ["Se", "4a", 0, 0.286, 0.0206], ["Se", "4a", 0, 0.3163, 0.3013], ["Se", "4a", 0, 0.3539, 0.6884], ["Se", "4a", 0, 0.4965, 0.4033]], "relaxed_in": "r²SCAN+rVV10", "starting_structure": "a calculated one from the Alexandria database"}, "values": {"mean_charges_e": {"Ba": 1.45, "In": 1.22, "Ga": 1.06, "Se": -1.04}, "charges_of_unlike_sites_e": {"Se1": -0.89, "Se2": -1.06, "Se3": -0.97, "Se4": -1.16, "Se5": -1.1}, "mean_basin_volumes_Å3": {"Ba": 26.6, "In": 18.0, "Ga": 14.7, "Se": 34.1}}, "ground_state": {"method": "r²SCAN+rVV10", "program": "our DFT code", "energy_above_hull_meV_per_atom": 30, "magnetic_order": "none"}, "run_times": {"this_property": ["Our DFT code, r²SCAN+rVV10 single point with Bader charges (18 atoms, 80 k-points): 34 s on 16 vCPUs (AMD EPYC)."]}}